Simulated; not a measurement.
{"formula": "Sr2CoRuO6", "space_group": "C2/m", "property": "dielectric response", "method": {"name": "r²SCAN+U (U = 2.3 eV on Co) finite displacements for the vibrations and the Born charges, by forces and Berry phases, and HSE06 perturbation theory for the electronic permittivity, at 0 K, in its magnetic order and averaged over that order's domains", "program": "dft", "known_error": "In our tests of this method on magnetic insulators in which HSE06 gave a value, most of them with a U, the electronic permittivity was typically 5% from the measured one (12 crystals, whose mean errors reached 10%), and the static one typically 7% (15, many measured at room temperature, whose mean errors reached 21%), but no tested crystal had a moment on a 4d or 5d metal."}, "notes": ["Perturbation theory here doesn't take r²SCAN with spin, so the electronic permittivity is HSE06's, on the same structure.", "The indices and the reflectance, at normal incidence, hold well below the gap and above the vibrations, and the polarisability is by Clausius and Mossotti's relation. A single permittivity is a mean over directions, and the single index and the reflectance follow from the mean electronic permittivity. The principal indices are listed lowest first, and the birefringence is their spread.", "Tensors have x along a and y in the plane of a and b, and a Born tensor is that of the atom at its site's listed position, with a row for each direction of the field. An element's sites are numbered in the structure's order.", "The listed frequencies are harmonic, at Γ and transverse, with each degenerate set given once. Stability away from Γ wasn't calculated.", "The remaining notes are on the crystal's structure and ground state.", "r²SCAN+U can choose the wrong magnetic order, or give one to a crystal that really has none.", "With a U, an order of the d orbitals can distort a crystal far more than it really does."], "caution": "Some of these results are doubtful; see the notes after them.", "structure": {"cell": {"a": 7.903, "b": 8.01, "c": 5.456, "beta": 136.12}, "sites": [["Sr", "4h", 0, 0.2493, 0.5], ["Co", "2a", 0, 0, 0], ["Ru", "2b", 0, 0.5, 0], ["O", "4g", 0, 0.2575, 0], ["O", "4i", 0.2135, 0, 0.4904], ["O", "4i", 0.2884, 0, 0.0636]], "relaxed_in": "r²SCAN+U (U = 2.3 eV on Co)", "starting_structure": "a calculated one from the Alexandria database"}, "values": {"static_permittivity": 34.6, "electronic_permittivity": 6.79, "ionic_permittivity": 27.9, "refractive_index": 2.61, "principal_refractive_indices": [2.473, 2.481, 2.844], "birefringence": 0.371, "reflectance_below_the_gap": 0.198, "electronic_polarisability_Å3_per_formula_unit": 18.8, "static_permittivity_tensor": [[35.5, 0, -3.7], [0, 33.6, 0], [-3.7, 0, 34.9]], "electronic_permittivity_tensor": [[6.16, 0, -0.12], [0, 6.12, 0], [-0.12, 0, 8.08]], "born_charges_e": [{"site": "Sr", "mean": 2.53, "tensor": [[2.5, 0, -0.07], [0, 2.59, 0], [-0.01, 0, 2.5]]}, {"site": "Co", "mean": 6.1, "tensor": [[4.73, 0, 0.28], [0, 4.6, 0], [-1.27, 0, 8.98]]}, {"site": "Ru", "mean": 6.72, "tensor": [[7.15, 0, -0.51], [0, 7.07, 0], [0.13, 0, 5.93]]}, {"site": "O1", "mean": -2.72, "tensor": [[-1.6, 0, -0.01], [0, -4.88, 0], [0.07, 0, -1.67]]}, {"site": "O2", "mean": -3.46, "tensor": [[-1.91, 0, -0.21], [0, -1.92, 0], [0.37, 0, -6.54]]}, {"site": "O3", "mean": -2.77, "tensor": [[-4.93, 0, 0.4], [0, -1.63, 0], [0.14, 0, -1.74]]}], "infrared_active_frequencies_cm-1": [139, 147, 162, 199, 200, 274, 284, 288, 296, 348, 352, 359, 565, 567, 587], "permittivity_that_each_adds": [1.53, 2.55, 1.43, 5.99, 5.71, 0.33, 0.0, 4.49, 0.36, 0.63, 0.9, 0.45, 1.12, 0.83, 1.54], "other_optical_frequencies_cm-1": [55, 71, 138, 143, 147, 151, 385, 406, 406, 555, 560, 760], "highest_polar_longitudinal_frequency_cm-1": 814}, "ground_state": {"method": "r²SCAN+U", "program": "dft", "energy_above_hull_meV_per_atom": 0, "magnetic_order": "antiferromagnetic", "kind_of_order_is_decided_in_this_method": false}, "notes_on_the_results": {"notes": ["Of the 27.9 that the ions add to the mean permittivity, 5.99 comes from the vibration at 199 cm⁻¹ (kinetic energy 61% Co and 39% O), 5.71 from that at 200 cm⁻¹ (55% Co and 43% O) and 4.49 from that at 288 cm⁻¹ (52% O and 48% Co). The lowest vibration that adds 0.1 or more is at 139 cm⁻¹ (59% Sr, 17% Ru and 15% O), and adds 1.53. The polar vibrations' mean frequency, weighted by what each adds and taken over inverse squares, is 209 cm⁻¹.", "The lowest optical vibration's kinetic energy is 98% O, and the highest one's 100% O.", "Where the gap without exact exchange is narrow or closed, as it is here, HSE06's electronic permittivity can be far off.", "Whether it has a gap depends on its magnetic state, since it is a metal in at least one other that was tried.", "The structure's symmetry forbids piezoelectricity.", "For comparison, the crystal was relaxed again and calculated wholly in PBEsol, with a U of 3.32 eV on Co and 3.5 eV on Ru. Its volume there is 1.4% smaller. Its gap on the k-mesh is then 0.64 eV. That gives a mean electronic permittivity of 10.40 and a static one of 40.9, with the lowest vibration at 56 cm⁻¹. That relaxation, and any run in PBEsol with phonons or Berry phases, count in this record's times, but not in its values.", "The remaining notes are on the crystal's structure and ground state.", "Against the structure on which the magnetic orders were first compared, the lowest one's relaxation strains the crystal by up to 3.3% and shifts atoms by up to 0.18 Å.", "The crystal has moments on Ru, which has no U, and in our tests on such compounds the gap in r²SCAN+U was typically a third of HSE06's.", "The ground state leaves out spin–orbit coupling, which is strong on Ru, and can change or remove the moments, and with them the order and any gap."]}, "run_times": {"this_property": ["r²SCAN+U finite-difference Γ-point phonons with their ground state (20 atoms, 150 k-points, spin-polarised): 19 min on 16 vCPUs (Intel Xeon).", "r²SCAN+U single point with Berry-phase polarisation, 31 runs (20 atoms, 245 k-points, spin-polarised): 34 s to 3.3 min each on 16 vCPUs, summing to 46 min.", "HSE06 single point (20 atoms, 36 k-points, spin-polarised): 25 min on 16 vCPUs (Intel Xeon).", "HSE06 DFPT permittivity and Born charges with their ground state (20 atoms, 36 k-points, further k-points of its own for the field's response, spin-polarised): 58 min on 32 vCPUs (Intel Xeon).", "PBEsol+U single point, 4 runs (20 atoms, spin-polarised): from 13 s (24 k-points, light settings) to 23 s (36 k-points) on 4 vCPUs (AMD EPYC), summing to 66 s.", "PBEsol+U single point (20 atoms, 192 k-points, spin-polarised): 22 s on 16 vCPUs (AMD EPYC).", "PBEsol+U search for the lowest filling of the orbitals, 2 runs (20 atoms, 12 k-points, spin-polarised, light settings): 8 to 30 s each on 4 vCPUs (AMD EPYC).", "PBEsol+U relaxation, 2 runs (20 atoms, spin-polarised): 19 s (168 k-points, 2 steps) and 33 s (72 k-points, 7 steps) on 16 vCPUs (AMD EPYC).", "PBEsol+U single point with band energies, 3 runs (20 atoms, 168 k-points, spin-polarised): from 21 s (bands at 30 k-points) to 31 s (bands at 276 k-points) on 16 vCPUs (AMD EPYC), summing to 80 s.", "PBEsol+U DFPT Γ-point phonons, permittivity and Born charges with their ground state (20 atoms, 168 k-points, further k-points of its own for the field's response, spin-polarised): 8.1 min on 16 vCPUs (Intel Xeon).", "Together these used 58 vCPU-hours."]}}